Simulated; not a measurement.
{"formula": "Sn6P2TeSe3", "space_group": "C2/m", "property": "Mössbauer parameters", "of": {"nucleus": "119Sn"}, "method": {"name": "r²SCAN+rVV10", "program": "dft", "known_error": "In our tests its isomer shifts missed 27 measured ones by 0.12 mm/s on average, and its splittings were typically a quarter off, and too large for tin(II)."}, "notes": ["The parameters are for atoms at rest. Velocities are for the γ ray of 23.87 keV. The splitting has the sign of eQVzz, for the excited level's tabulated quadrupole moment Q of −132 mb (Stone, IAEA, INDC(NDS)-0833, 2021). A site's number counts its element's sites in the structure's order.", "The isomer shift is against CaSnO₃ or SnO₂, from the density at the nucleus by a straight line that is fitted to the measured shifts of 27 sites. How well it ranks similar crystals hasn't been tested.", "Spin–orbit coupling is left out, which can move the gradients at and beside Sn and Te. In our tests it moved some heavy elements' by next to nothing, and Bi's in Bi₂Se₃ by over half."], "caution": "Some of these results are doubtful; see the notes after them.", "structure": {"cell": {"a": 18.217, "b": 4.131, "c": 8.362, "beta": 103.44}, "sites": [["Sn", "4i", 0.1752, 0, 0.1044], ["Sn", "4i", 0.1754, 0, 0.5717], ["Sn", "4i", 0.4903, 0, 0.7315], ["P", "4i", 0.3318, 0, 0.6642], ["Te", "2a", 0, 0, 0], ["Se", "2c", 0, 0, 0.5], ["Se", "4i", 0.335, 0, 0.167]], "relaxed_in": "r²SCAN+rVV10", "starting_structure": "a calculated one from the Alexandria database"}, "values": {"sites": {"Sn1": {"isomer_shift_mm_per_s": 3.15, "quadrupole_splitting_mm_per_s": -0.09, "Vzz_1e21_V_per_m2": 1.08, "asymmetry": 0.2, "Vzz_axis": "at 64° to its shortest bond (to Se)"}, "Sn2": {"isomer_shift_mm_per_s": 3.14, "quadrupole_splitting_mm_per_s": -0.19, "Vzz_1e21_V_per_m2": 2.26, "asymmetry": 0.18, "Vzz_axis": "at 56° to its shortest bond (to P)"}, "Sn3": {"isomer_shift_mm_per_s": 3.21, "quadrupole_splitting_mm_per_s": 0.06}}, "mean_isomer_shift_mm_per_s": 3.17}, "ground_state": {"method": "r²SCAN+rVV10", "program": "dft", "energy_above_hull_meV_per_atom": 83, "magnetic_order": "none"}, "notes_on_the_results": {"notes": ["At Sn1, a coarser mesh of k-points changes the quadrupole splitting by 0.01 mm/s.", "At Sn2, a coarser mesh of k-points changes the quadrupole splitting by 0.01 mm/s.", "At Sn3, a coarser mesh of k-points changes the quadrupole splitting by 0.03 mm/s.", "So its gradient, in 10²¹ V/m², isn't given as a value: Vzz = −0.75 along a and η = 0.24.", "By Löwdin's projections, Sn1's valence shell holds 1.76 s and 1.91 p electrons, of which the p orbital along the axis of Vzz holds 0.63 electrons, and the two across it 0.64 each on average; Sn2's valence shell holds 1.74 s and 1.90 p electrons, of which the p orbital along the axis of Vzz holds 0.63 electrons, and the two across it 0.64 each on average; Sn3's valence shell holds 1.77 s and 1.96 p electrons, of which the p orbital along the axis of Vzz holds 0.66 electrons, and the two across it 0.65 each on average. These counts move charge from anions to cations, so they compare only between sites with like neighbours, and to about 0.03 electron. In our tests an imbalance of under 0.2 electron followed the gradient poorly. In a few test crystals an s electron was worth about +3.6 mm/s of shift, and a p electron −0.4."]}, "run_times": {"this_property": ["r²SCAN+rVV10 single point with electric field gradients, 2 runs (12 atoms): 18 s (288 k-points) and 32 s (648 k-points) on 16 vCPUs (Intel Xeon).", "r²SCAN+rVV10 single point (12 atoms, 288 k-points): 44 s on 16 vCPUs (Intel Xeon).", "Together these used 25 vCPU-minutes."]}}